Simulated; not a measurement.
{"step": "Co(acac)* → Co(CH3C(O)CHC(CH2)O)* + H*", "abbreviations": {"acac": "acetylacetonate, C5H7O2"}, "face": "Co(0001)", "about": "Part of a network of reactions for the thermal atomic layer deposition of Co on itself. The slab was cut from the crystal at rev-vdW-DF2's lattice (a = 2.478, c = 4.003 Å), and is 6.0 Å thick, with its lowest 50% of atoms held. It's a magnet in rev-vdW-DF2, with up to 1.7 μB on an atom, and the learned potentials that proposed its structures take no spin. In rev-vdW-DF2's tests of this slab with Cl, CO and an adatom, a finer k-mesh than the energies' moved an energy of adsorption by up to 0.02 eV (1.2%), a wider cell (where the site was the same) by 0.01 eV (0.7%), and more held layers by 0.02 eV (0.9%), where the percentages are of those energies' mean size. r²SCAN+rVV10 makes the clean slab a stronger magnet than rev-vdW-DF2 does (1.80 μB an atom against 1.67), and can stand apart on it: counted from CH₄ and H₂, it puts a C atom 0.67 eV higher, against at most 0.13 on the pure metals without spin.", "method": "Plane-wave PAW DFT in our DFT code. rev-vdW-DF2 made the structures and vibrations, from starts that learned potentials proposed, and r²SCAN+rVV10, optB88-vdW and RPBE are single points on those structures. optB88-vdW is close kin to rev-vdW-DF2, so their agreement shows little, and RPBE has no dispersion, so it binds large fragments too weakly. A star marks what is adsorbed. Each fragment is alone in its cell on a clean face, where a film that grows is crowded and rough. Energies are electronic, with no zero-point energy unless they say so. The slab is Co64, with its lowest 32 atoms held, in a cell of 0.85 nm² by 22.5 Å, with a dipole correction. Its k-mesh is 2×2 shifted for structures and 3×3 shifted for energies, which are extrapolated from a Gaussian smearing of 0.2 eV. Each energy had a search for lower electronic states. rev-vdW-DF2's also tested for a magnet, and the other methods have spin only where it found one. Wavenumbers are with the slab held still, so by the reduced mass the stretch of a bond to one of its atoms is too low, by up to about half where that atom is much the lighter. Reactants and products are each at their lowest found, and apart, from runs that aren't among those timed here. Atoms count as bonded within 1.22 times the sum of their covalent radii plus 0.1 Å, and hollows of different stacking aren't told apart.", "search": "The learned potential PET-MAD began 18 scans and 40 guesses with the bonds half made, and refined the lowest, which it also tried at 24 other places. Another learned potential climbed from 32 copies of the lowest tops. DFT tried 3 of the lowest paths, and a lower one may exist. Moves between sites and conformers are taken to be faster than the step. One calculator jumped between all these structures, which is the likely cause of any warning on its trajectory's energy.", "known_errors": ["Against 15 barriers of small molecules on Ru, Rh, Ir and NiAl, derived from measurements (three are those of functionals that match molecular beams, one of them RPBE), the mean absolute error was 0.41 eV (46% of the mean size) in rev-vdW-DF2, 0.50 (55%) in r²SCAN+rVV10, 0.35 (39%) in optB88-vdW and 0.16 (18%) in RPBE. On average rev-vdW-DF2 put the 7 from the gas 0.56 eV (77%) too low, the 5 splittings on the surface 0.29 eV (31%) too low and the 3 recombinations 0.28 eV (22%) too high. In rev-vdW-DF2, 29 differences between them of over 0.2 eV (0.87 on average) were 58% off, and 86% had the right sign. So rev-vdW-DF2 missed our pass mark (0.2 eV and 25%, with differences under 50% off and 85% right in sign). RPBE met it. Trends between faces are barely tested. No measured case had a halogen, a precursor or a large ligand, or was on Mo or a silicide.", "In all 26 whole reactions that were checked against tabulated enthalpies (of metal halides, carbonyls and RuO₄), all four methods put the way from the gaseous precursor to the film too far uphill, by a mean 1.6 to 1.9 eV a molecule (47% to 57% of the mean size). Their spread doesn't show this error, and how it's shared among the steps is unknown.", "A random 162 steps were searched again on PET-MAD alone, about three times as hard and from another seed. In rev-vdW-DF2 its top was over 0.1 eV lower (about 14% of a typical barrier) in 24, and that much higher in 11. Only 10 of the lower ones were converged saddles that lead to the products, and those were at most 0.5 eV lower.", "As a test of the program alone, VASP made r²SCAN+rVV10 single points on the same structures for 1099 steps of smaller fragments without spin. Its barriers differed from our DFT code's by a mean 0.004 eV (0.6% of their mean size), and by at most 0.03."], "outcome": "The top is a saddle that was converged on DFT's forces, with a negative curvature along its mode. DFT relaxations from its two sides gave the structures before and after it. Those could stop at 0.05 eV/Å, so either may be a shelf and no true minimum.", "top_above_the_reactants_eV": {"rev-vdW-DF2": 0.44, "r²SCAN+rVV10": 0.38, "optB88-vdW": 0.45, "RPBE": 0.32, "range": "0.13 eV, 33% of their mean size (0.07 eV without RPBE)"}, "reaction_energy_eV": {"rev-vdW-DF2": -0.4, "r²SCAN+rVV10": -0.47, "optB88-vdW": -0.26, "RPBE": -0.11, "range": "0.36 eV, 116% of their mean size (0.21 eV without RPBE)", "signs": "agree"}, "rates": {"about": "By transition-state theory, at kT/h over the highest in free energy of the top and the two sides, with no tunnelling, diffusion or count of equivalent paths. Where two fragments meet, a constant is per site, and is to be multiplied by both coverages. The adsorbate's atoms vibrate harmonically on a rigid slab, with imaginary modes and those under 50 cm⁻¹ raised to that, which understates the entropy of what is loosely bound.", "°C": [200, 300, 400], "forward": {"rev-vdW-DF2_zero_point_change_to_the_top_eV": -0.09, "rev-vdW-DF2_prefactor_over_the_top_at_300_°C_per_s": "7.0e+12", "log10_rate_constant_per_s": {"rev-vdW-DF2": [9.1, 9.8, 10.3], "r²SCAN+rVV10": [9.8, 10.4, 10.8], "optB88-vdW": [9.0, 9.7, 10.2], "RPBE": [10.4, 10.9, 11.2], "range": [1.4, 1.2, 1.0], "range_without_RPBE": [0.8, 0.7, 0.6]}}, "backward": {"rev-vdW-DF2_zero_point_change_to_the_top_eV": 0.05, "rev-vdW-DF2_prefactor_over_the_top_at_300_°C_per_s": "4.3e+13", "log10_rate_constant_per_s": {"rev-vdW-DF2": [4.1, 5.8, 7.0], "r²SCAN+rVV10": [4.1, 5.8, 7.0], "optB88-vdW": [5.5, 7.0, 8.0], "RPBE": [8.5, 9.5, 10.1], "range": [4.4, 3.7, 3.1], "range_without_RPBE": [1.4, 1.2, 1.0]}}}, "in_rev-vdW-DF2": {"apart": {"Co(acac)*": "Co to 4 Co; C to 1 Co (×2); O to 2 Co; C to 3 Co", "Co(CH3C(O)CHC(CH2)O)*": "Co to 3 Co; C to 2 Co (×2); C to 1 Co (×2); O to 2 Co", "H*": "H to 3 Co"}, "along_the_path": {"before": {"eV_against_the_top_on_the_structures_mesh": -0.28, "parting_C11–H14_Å": 1.11, "bonded": "Co to 3 Co; C to 1 Co (×2); O to 1 Co"}, "top": {"eV_against_the_top_on_the_structures_mesh": 0.0, "parting_C11–H14_Å": 1.44, "bonded": "Co to 3 Co; C to 1 Co (×3); H to 1 Co; O to 1 Co"}, "after": {"eV_against_the_top_on_the_structures_mesh": -0.3, "parting_C11–H14_Å": 2.2, "bonded": "Co to 3 Co; C to 1 Co (×2); H to 3 Co; O to 1 Co"}}, "at_the_top": {"bonds_to_the_slab_Å": {"Co1–Co(s)": [2.22, 2.3, 2.39], "C8–Co(s)": [2.16], "C10–Co(s)": [2.25], "C11–Co(s)": [2.16], "H14–Co(s)": [1.61], "O15–Co(s)": [2.01]}, "own_bonds_Å": {"C2–C6": 1.5, "Co1–O7": 1.96, "C6–O7": 1.27, "C6–C8": 1.44, "C8–C10": 1.46, "C10–C11": 1.46, "Co1–O15": 1.99, "C10–O15": 1.35}, "bader_charge_e": -0.47, "bader_charges_e": {"Co1": 0.55, "C2": 0.01, "C6": 0.8, "O7": -1.13, "C8": -0.16, "C10": 0.51, "C11": -0.11, "O15": -1.07}, "work_function_eV": {"clean": 5.21, "with_it": 4.24}, "d_band_centre_of_the_bonded_atoms_when_clean_eV": -1.39, "moment_of_the_cell_μB": {"clean": 106.89, "with_it": 107.65}, "largest_move_of_a_slab_atom_Å": 0.18, "wavenumbers_cm-1": "792i 70 81 82 99 109 135 186 200 241 259 268 309 365 389 408 426 527 546 613 651 793 867 881 928 988 996 1054 1073 1147 1215 1264 1338 1379 1400 1407 1424 1453 1581 2937 2994 2996 3033 3043 3074", "structure_Å": "Co1 0.00 0.00 1.76; C2 2.01 3.19 3.50; H3 1.31 3.92 3.06; H4 1.80 3.15 4.58; H5 3.04 3.54 3.33; C6 1.75 1.83 2.90; O7 0.56 1.39 3.03; C8 2.84 1.14 2.27; H9 3.82 1.57 2.48; C10 2.85 -0.31 2.08; C11 4.07 -1.08 2.32; H12 4.87 -0.52 2.82; H13 3.87 -2.06 2.77; H14 4.89 -1.56 1.25; O15 1.69 -1.00 2.07; Co(s) -1.16 -0.96 0.02; Co(s) 1.37 -1.01 0.09; Co(s) 0.13 1.29 -0.05; Co(s) 2.65 1.29 0.12; Co(s) 3.88 -0.92 0.18"}}, "run_times": ["a search for a fragment's poses with the learned potential PET-MAD (79 atoms): 1,106 s on 16 vCPUs (Intel Xeon).", "a search for a step's saddles with the learned potential PET-MAD (79 atoms): 1,816 s on 16 vCPUs (Intel Xeon).", "rev-vdW-DF2 search for a saddle and its ends in our DFT code, with the learned potential PET-MAD choosing the steps, 2 runs (79 atoms): 558 to 1,288 s each on 16 vCPUs (AMD EPYC, Intel Xeon).", "rev-vdW-DF2 relaxation of a slab in our DFT code (64 atoms): 82 s on 16 vCPUs (Intel Xeon).", "rev-vdW-DF2 single point on a slab in our DFT code, with a search for lower electronic states, 3 runs (64 to 79 atoms): 138 to 339 s each on 16 vCPUs (Intel Xeon).", "r²SCAN+rVV10 single point on a slab in our DFT code, with a search for lower electronic states, 2 runs (64 to 79 atoms): 241 to 707 s each on 16 vCPUs (AMD EPYC, Intel Xeon).", "optB88-vdW single point on a slab in our DFT code, with a search for lower electronic states, 2 runs (64 to 79 atoms): 277 to 291 s each on 16 vCPUs (Intel Xeon).", "RPBE single point on a slab in our DFT code, with a search for lower electronic states, 2 runs (64 to 79 atoms): 124 s each on 16 vCPUs (AMD EPYC).", "searches for saddles and their ends with a learned potential, and not DFT (79 atoms): 32 s on one shared H100.", "rev-vdW-DF2 force constants of an adsorbate by finite differences in our DFT code, 3 runs (79 atoms): 548 to 1,168 s each on 16 vCPUs (AMD EPYC, Intel Xeon)."]}